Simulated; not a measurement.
{"material": "amorphous SiO₂/largely crystalline HfO₂ with an oxide layer of 50% Sr and 50% Y", "family": "dipole layers between amorphous silica and largely crystalline hafnia", "design": {"dopant": "Sr", "codopant": "Y", "share": 50}, "added_cations_1e14_per_cm2": {"Sr": 3.63, "Y": 3.63}, "method": "Learned potentials made this structure. NEP89 quenched the two films, and PET-MAD relaxed them, and then, with every mass set to 25 u, melted the middle of the stack at 5000 K, held it at 3200 K for 4.5 ps, cooled it to 1400 K in 9 ps and then to 100 K, and relaxed it. r²SCAN at 500 eV (PAW, Γ point, dipole correction) then relaxed it for up to 12 steps, towards 0.12 eV/Å. Atoms tagged 0 stayed where the potentials put them, and those tagged 2 moved as one body. The undoped stacks' and crystalline oxides' values were calculated beforehand in the DFT code, with the same PAW files. A threshold shift is the vacuum step of a blank, which is the same stack with a layer of HfO₂, less this stack's.", "check_against_measurements": "This method missed its check: for six elements, differences between mean shifts were 0.32 V off, where 0.25 was allowed and predicting no change gives 0.44. That supports a large change's direction, and not its size. The other quantities are unchecked. Measured with Sr alone, in other stacks: the most negative of five caps of unknown dose (Kirsch et al., Applied Physics Letters, 2008), whose shifts were 0.25 to 0.6 V in size (Sivasubramani et al., VLSI Symposium 2007). Measured with Y alone, in other stacks: −0.14 V for 0.1 nm of its oxide, and −0.22 V for 0.7 nm (Zheng et al., IEEE Transactions on Electron Devices, 2022).", "limits": "There is no silicon channel, gate metal or fixed charge, and the layer was put at the interface by hand. The potentials have no explicit long-range electrostatics. PET-MAD's energies favour large dipoles more than r²SCAN's do, so it probably exaggerates differences between layers. The slab's free faces can set its gap. The melt's height is fixed by an assumed volume for each oxide, which the added thickness mostly repeats.", "note": "This is one small glass. Its step scatters from glass to glass by 0.6 to 1.2 V, depending on the layer, so only the mean of many is a prediction. A state's shares are as the DFT code divides it among the atoms, and another division would give other shares.", "zero_of_the_shifts": "The blank only adds HfO₂ to HfO₂, which should shift nothing, yet its vacuum step lies 0.26 ± 0.05 V from that of the stack with no layer, for an unknown cause. So the zero of these shifts is unsure by about that much, and those from the blank were mostly more negative than the measured ones.", "threshold_shift_of_all_cells_V": {"mean": -0.611, "standard_error": 0.078, "cells": 128, "mean_from_the_stack_with_no_layer": -0.346}, "r2SCAN": {"vacuum_step_hafnia_less_silica_eV": -0.177, "slab_gap_eV": 3.956, "highest_filled_state_shares": {"Si": 0.02, "O": 0.95, "Hf": 0.0, "Sr": 0.01, "Y": 0.02}, "lowest_empty_state_shares": {"Si": 0.21, "O": 0.63, "Hf": 0.01, "Sr": 0.11, "Y": 0.04}, "threshold_shift_V": -0.784, "largest_force_left_eV_per_angstrom": 0.055, "dopants": {"Sr": {"effective_coordination_number": 5.08, "oxygen_bond_angstrom": 2.528, "share_of_its_oxygens_on_Si": 0.75, "share_of_its_oxygens_on_Hf": 0.5}, "Y": {"effective_coordination_number": 5.77, "oxygen_bond_angstrom": 2.286, "share_of_its_oxygens_on_Si": 0.55, "share_of_its_oxygens_on_Hf": 0.55}}, "Si_O_Si_bridges": 39, "oxygens_on_one_Si": 17, "O_O_bonds": 0}, "structure_from_the_learned_potentials": {"cell_angstrom": [10.5, 10.5, 29.0], "elements": "Si O Si O O Si Si O Si O O O O Si O Si O O O O Si O Si O O Si Si Si O O O O Si O O Si O O O Si O O O Si O Si O O O O O O O Si Si O O O O O O O Si Si Si O Si O O Si O O Hf Hf Hf Hf Hf O O O Hf Hf O Hf Hf O O O O O O Hf O O O O O O Hf Hf O Hf O O O O O O Hf O O O Hf O Hf O Hf Hf O O O O O Hf O Hf O O O O O Hf Hf O Hf Hf O O O O O O O O Sr Sr O Y Y O Y O O Sr Y O O O O O O Sr", "tags": "111100101001000000000101111000010101001010100010101100110001111111110011222122222111221121121212111112121112121222121121221212121221122121112122111111111111111111", "positions_angstrom": [[7.442, 4.883, 8.935], [5.19, 2.744, 11.896], [7.925, 5.765, 13.115], [8.801, 6.299, 11.846], [0.617, 8.298, 5.661], [5.634, 7.336, 8.341], [5.884, 4.126, 11.424], [6.863, 6.361, 8.791], [3.223, 9.654, 15.72], [8.092, 10.269, 7.737], [0.619, 5.64, 5.796], [4.802, 7.587, 9.714], [3.835, 1.949, 5.17], [0.667, 4.243, 6.627], [4.625, 6.351, 7.515], [8.202, 0.136, 6.143], [4.425, 3.103, 7.412], [7.179, 9.641, 5.331], [0.771, 4.534, 8.225], [8.822, 2.155, 8.371], [4.677, 1.736, 8.25], [4.853, 5.3, 11.114], [8.435, 2.931, 7.004], [2.453, 9.432, 9.883], [6.856, 4.594, 12.658], [0.722, 8.855, 14.486], [4.299, 1.476, 11.204], [1.352, 7.004, 6.257], [7.817, 1.752, 6.02], [5.42, 7.312, 5.169], [9.778, 3.491, 6.304], [7.301, 6.9, 14.063], [3.579, 0.453, 5.813], [6.783, 3.951, 10.077], [2.006, 3.444, 6.194], [3.907, 6.497, 10.579], [9.753, 10.49, 5.662], [1.272, 7.04, 7.89], [0.23, 2.77, 15.366], [5.799, 8.831, 5.735], [5.019, 0.061, 11.292], [2.869, 7.014, 5.708], [2.939, 1.305, 12.065], [7.788, 0.97, 8.786], [6.238, 1.427, 8.574], [0.658, 9.84, 6.158], [8.922, 5.356, 9.402], [2.009, 0.063, 5.604], [0.406, 6.463, 10.274], [0.725, 9.852, 7.767], [7.988, 0.323, 10.242], [3.819, 9.972, 14.27], [3.978, 0.544, 7.392], [3.627, 3.347, 6.016], [8.888, 9.633, 10.9], [4.121, 8.806, 16.762], [5.976, 8.555, 7.328], [4.214, 4.76, 5.417], [7.401, 4.099, 7.527], [1.888, 8.621, 15.631], [10.408, 10.066, 10.344], [3.963, 1.968, 9.672], [1.181, 4.14, 15.331], [1.319, 5.872, 9.017], [9.259, 6.631, 10.346], [3.236, 7.216, 11.821], [1.065, 9.741, 9.322], [8.633, 9.575, 12.462], [4.566, 9.791, 5.253], [4.319, 6.324, 5.913], [8.78, 8.158, 10.096], [2.776, 5.719, 9.659], [6.907, 4.375, 22.299], [9.494, 2.622, 23.398], [4.244, 9.624, 23.39], [2.68, 4.376, 18.329], [9.496, 9.622, 23.395], [8.347, 0.876, 23.823], [5.498, 6.123, 21.814], [2.776, 6.124, 22.01], [1.66, 4.375, 22.302], [7.847, 4.365, 18.353], [3.828, 2.626, 18.205], [10.438, 2.65, 19.708], [9.493, 6.121, 23.397], [5.538, 4.378, 23.774], [9.118, 2.574, 17.96], [1.383, 4.284, 20.109], [0.287, 7.877, 23.764], [4.113, 4.406, 19.912], [9.343, 0.902, 19.87], [1.66, 7.875, 22.294], [2.476, 3.963, 16.309], [8.346, 4.375, 23.826], [4.181, 7.966, 19.615], [0.287, 4.37, 23.772], [1.359, 5.993, 18.209], [1.41, 0.908, 20.194], [5.195, 6.127, 19.667], [2.609, 0.996, 18.461], [4.157, 0.634, 19.672], [6.909, 7.87, 22.296], [6.631, 6.221, 18.262], [2.773, 2.627, 22.014], [6.653, 0.911, 20.138], [6.607, 2.627, 18.15], [3.971, 5.956, 17.903], [0.249, 2.617, 21.816], [5.26, 2.644, 19.667], [8.028, 6.121, 22.004], [6.7, 7.893, 20.183], [5.494, 2.633, 21.814], [6.91, 0.875, 22.296], [2.773, 9.626, 22.002], [0.051, 9.634, 19.709], [5.536, 0.876, 23.762], [7.861, 0.88, 18.363], [5.404, 9.554, 19.763], [8.347, 7.868, 23.823], [9.331, 4.402, 19.79], [8.023, 2.627, 22.009], [3.097, 7.879, 23.821], [9.396, 7.879, 19.86], [4.244, 2.626, 23.4], [1.372, 7.888, 20.125], [1.658, 0.875, 22.296], [9.046, 5.014, 13.993], [3.097, 0.873, 23.821], [8.229, 0.726, 16.084], [0.246, 9.626, 21.81], [5.538, 7.875, 23.767], [7.966, 7.967, 18.429], [9.035, 6.197, 15.79], [3.096, 4.378, 23.831], [4.245, 6.125, 23.4], [0.033, 6.122, 19.667], [5.496, 9.621, 21.807], [2.678, 0.602, 16.342], [9.233, 9.718, 18.069], [6.624, 4.355, 20.088], [0.252, 6.12, 21.817], [1.207, 2.424, 18.133], [0.287, 0.87, 23.77], [8.02, 9.622, 22.013], [8.232, 2.904, 14.903], [5.595, 6.753, 16.108], [10.431, 10.231, 14.816], [8.345, 9.327, 14.659], [3.276, 9.463, 12.082], [6.644, 9.64, 18.199], [2.553, 7.79, 18.129], [1.353, 8.718, 13.04], [7.868, 7.882, 16.356], [3.042, 2.117, 14.27], [10.49, 1.003, 16.589], [7.683, 4.735, 16.305], [9.176, 6.19, 17.938], [1.798, 4.224, 13.835], [0.381, 5.473, 15.757], [1.396, 9.813, 18.175], [10.007, 7.759, 14.639], [1.064, 6.226, 12.831]]}, "structure_after_r2SCAN": {"cell_angstrom": [10.5, 10.5, 29.0], "elements": "Si O Si O O Si Si O Si O O O O Si O Si O O O O Si O Si O O Si Si Si O O O O Si O O Si O O O Si O O O Si O Si O O O O O O O Si Si O O O O O O O Si Si Si O Si O O Si O O Hf Hf Hf Hf Hf O O O Hf Hf O Hf Hf O O O O O O Hf O O O O O O Hf Hf O Hf O O O O O O Hf O O O Hf O Hf O Hf Hf O O O O O Hf O Hf O O O O O Hf Hf O Hf Hf O O O O O O O O Sr Sr O Y Y O Y O O Sr Y O O O O O O Sr", "tags": "111100101001000000000101111000010101001010100010101100110001111111110011222122222111221121121212111112121112121222121121221212121221122121112122111111111111111111", "positions_angstrom": [[7.549, 4.93, 8.898], [5.352, 2.66, 11.791], [8.056, 5.693, 12.967], [8.538, 6.3, 11.55], [0.617, 8.298, 5.661], [5.634, 7.336, 8.341], [6.052, 4.054, 11.368], [6.863, 6.361, 8.791], [3.577, 9.562, 15.493], [8.092, 10.269, 7.737], [0.619, 5.64, 5.796], [4.819, 7.572, 9.722], [3.835, 1.949, 5.17], [0.667, 4.243, 6.627], [4.625, 6.351, 7.515], [8.202, 0.136, 6.143], [4.425, 3.103, 7.412], [7.179, 9.641, 5.331], [0.771, 4.534, 8.225], [8.822, 2.155, 8.371], [4.677, 1.736, 8.25], [4.994, 5.162, 10.924], [8.435, 2.931, 7.004], [2.5, 9.321, 9.817], [6.932, 4.504, 12.677], [1.03, 8.827, 14.273], [4.418, 1.419, 11.112], [1.352, 7.004, 6.257], [7.817, 1.752, 6.02], [5.42, 7.312, 5.169], [9.778, 3.491, 6.304], [7.528, 6.781, 14.003], [3.579, 0.453, 5.813], [7.082, 3.959, 10.106], [2.006, 3.444, 6.194], [4.008, 6.385, 10.554], [9.753, 10.49, 5.662], [1.272, 7.04, 7.89], [0.648, 2.716, 15.183], [5.799, 8.831, 5.735], [5.18, 0.03, 11.04], [2.869, 7.014, 5.708], [3.127, 1.169, 12.034], [7.788, 0.97, 8.786], [6.238, 1.427, 8.574], [0.658, 9.84, 6.158], [9.039, 5.523, 9.126], [2.009, 0.063, 5.604], [0.46, 6.411, 10.306], [0.725, 9.852, 7.767], [8.057, 0.346, 10.235], [4.198, 9.852, 14.05], [3.978, 0.544, 7.392], [3.627, 3.347, 6.016], [9.04, 9.703, 10.859], [4.484, 8.729, 16.539], [5.976, 8.555, 7.328], [4.214, 4.76, 5.417], [7.401, 4.099, 7.527], [2.232, 8.56, 15.372], [10.529, 10.254, 10.332], [3.946, 1.99, 9.65], [1.613, 4.066, 15.12], [1.351, 5.861, 9.016], [9.328, 6.688, 10.226], [3.46, 7.052, 11.875], [1.129, 9.77, 9.312], [8.807, 9.583, 12.415], [4.566, 9.791, 5.253], [4.319, 6.324, 5.913], [9.025, 8.26, 9.995], [2.816, 5.692, 9.644], [7.371, 4.278, 22.092], [9.958, 2.525, 23.19], [4.708, 9.528, 23.183], [3.124, 4.284, 18.143], [9.961, 9.525, 23.188], [8.812, 0.779, 23.616], [5.962, 6.026, 21.607], [3.24, 6.027, 21.803], [2.124, 4.278, 22.094], [8.305, 4.255, 18.144], [4.273, 2.532, 17.997], [10.895, 2.558, 19.515], [9.958, 6.024, 23.19], [6.002, 4.281, 23.567], [9.577, 2.477, 17.789], [1.84, 4.189, 19.899], [0.752, 7.78, 23.556], [4.568, 4.303, 19.717], [9.81, 0.799, 19.665], [2.125, 7.778, 22.087], [2.886, 3.91, 16.119], [8.81, 4.278, 23.618], [4.651, 7.867, 19.403], [0.751, 4.274, 23.564], [1.79, 5.893, 17.985], [1.881, 0.821, 19.984], [5.659, 6.016, 19.467], [3.062, 0.898, 18.259], [4.622, 0.528, 19.44], [7.374, 7.773, 22.088], [7.08, 6.107, 18.041], [3.238, 2.53, 21.807], [7.11, 0.812, 19.934], [7.052, 2.533, 17.949], [4.409, 5.861, 17.721], [0.713, 2.52, 21.608], [5.71, 2.545, 19.462], [8.492, 6.024, 21.796], [7.164, 7.794, 19.971], [5.959, 2.536, 21.607], [7.375, 0.778, 22.089], [3.237, 9.529, 21.795], [0.505, 9.535, 19.502], [6.001, 0.78, 23.555], [8.302, 0.787, 18.172], [5.86, 9.455, 19.565], [8.812, 7.771, 23.616], [9.787, 4.32, 19.577], [8.487, 2.53, 21.802], [3.561, 7.782, 23.614], [9.855, 7.782, 19.66], [4.708, 2.53, 23.193], [1.832, 7.785, 19.917], [2.122, 0.778, 22.089], [9.36, 5.015, 13.636], [3.561, 0.776, 23.614], [8.615, 0.699, 15.931], [0.71, 9.529, 21.603], [6.002, 7.778, 23.56], [8.413, 7.865, 18.244], [9.405, 6.125, 15.578], [3.561, 4.281, 23.624], [4.71, 6.028, 23.192], [0.485, 6.03, 19.459], [5.96, 9.524, 21.6], [3.065, 0.522, 16.115], [9.682, 9.62, 17.856], [7.083, 4.259, 19.878], [0.717, 6.023, 21.61], [1.656, 2.325, 17.93], [0.752, 0.773, 23.562], [8.484, 9.525, 21.806], [8.742, 2.809, 14.61], [5.94, 6.705, 15.933], [10.768, 10.199, 14.657], [8.669, 9.337, 14.629], [3.545, 9.334, 11.928], [7.089, 9.542, 17.989], [2.999, 7.691, 17.959], [1.582, 8.715, 12.798], [8.26, 7.796, 16.185], [3.545, 2.08, 14.153], [10.936, 0.953, 16.43], [8.182, 4.576, 16.08], [9.625, 6.114, 17.705], [2.253, 4.12, 13.634], [0.77, 5.414, 15.414], [1.852, 9.714, 17.976], [10.326, 7.723, 14.45], [1.302, 6.127, 12.798]]}, "run_times": ["melt and quench of 2 cells with the learned potential PET-MAD, 64 runs (162 atoms): 1,998 to 7,492 s each on 4 vCPUs (AMD EPYC, Intel Xeon).", "r²SCAN relaxation, 128 runs (162 atoms): 122 to 1,138 s each on 16 vCPUs (AMD EPYC, Intel Xeon).", "HSE06 single point, 4 runs (162 atoms): 464 to 1,174 s each on 16 vCPUs (AMD EPYC, Intel Xeon)."]}